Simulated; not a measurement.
{"formula": "K3SnF7", "space_group": "Cm", "property": "band gap", "method": {"name": "HSE06, without phonons or spin–orbit coupling, but for the values that name the coupling", "program": "dft"}, "notes": ["The change that spin–orbit coupling makes to the gap is from HSE06 made self-consistent with it.", "Coordinates of k are in the reciprocal axes of the conventional cell."], "structure": {"cell": {"a": 8.613, "b": 8.335, "c": 6.543, "beta": 127.16}, "sites": [["K", "2a", 0, 0, 0], ["K", "4b", -0.0008, 0.2644, 0.4373], ["Sn", "2a", 0.4576, 0, 0.8881], ["F", "2a", 0.1892, 0, 0.5147], ["F", "2a", 0.3042, 0, 0.0237], ["F", "2a", 0.623, 0, 0.7691], ["F", "4b", 0.147, 0.3503, 0.1877], ["F", "4b", 0.3884, 0.2312, 0.7496]], "relaxed_in": "r²SCAN", "starting_structure": "a calculated one from the Alexandria database"}, "values": {"band_gap_eV": 6.6, "gap_type": "indirect", "valence_top_at": "zone-boundary point k = (0, 1, 0)", "conduction_bottom_at": "Γ", "least_direct_gap_eV": 6.73, "least_direct_gap_at": "Γ", "band_gap_with_spin_orbit_eV": 6.6, "least_direct_gap_with_spin_orbit_eV": 6.74}, "ground_state": {"method": "r²SCAN", "program": "dft", "energy_above_hull_meV_per_atom": 33, "band_gap_eV": 5.18, "band_gap_with_spin_orbit_eV": 5.19, "magnetic_order": "none"}, "notes_on_the_results": {"on_the_method": {"known_error": "In our tests on 19 halides to which it gave over 6 eV, HSE06 was 2 eV narrower than the measured gap on average."}}, "run_times": {"this_property": ["HSE06 single point with band energies, 2 runs (11 atoms): 12 s (32 k-points, bands at 2 k-points) and 17 s (3×3×3 k-mesh, bands at 1 k-point) on 16 vCPUs (Intel Xeon).", "HSE06+SOC single point with band energies (11 atoms, 3×3×3 k-mesh, bands at 1 k-point): 64 s on 16 vCPUs (Intel Xeon).", "Together these used 25 vCPU-minutes."]}}